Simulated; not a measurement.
{"formula": "ZrNF", "space_group": "R-3m", "property": "elastic stiffness", "method": {"name": "r²SCAN, from the stresses under strains of about 1% with the atoms relaxed, at 0 K", "program": "dft", "known_error": "In our tests of r²SCAN on semiconductors and insulators without moments, the bulk modulus was typically 6% from the measured one (167 crystals), and the shear modulus 4%, mostly too high (57)."}, "notes": ["The constants are the independent ones, in Voigt's notation, with x along a and y in the plane of a and b.", "The first three moduli are a polycrystal's, as Hill's means of Reuss's and Voigt's bounds, and they give the sound speeds and the Debye temperature. The hydrostatic bulk modulus is a single crystal's, in the limit of zero pressure. The minimum conductivity is Cahill's estimate of what vibrations alone would carry in the same solid fully disordered, at high temperature, and isn't the crystal's.", "An elastically stable crystal can still have unstable vibrations.", "The remaining notes are on the crystal's structure and ground state.", "The gap in r²SCAN is typically 20 to 30% too narrow, by our tests."], "caution": "Some of these results are doubtful; see the notes after them.", "structure": {"cell": {"a": 3.651, "c": 18.371}, "sites": [["Zr", "6c", 0, 0, 0.2362], ["N", "6c", 0, 0, 0.1199], ["F", "6c", 0, 0, 0.3673]], "relaxed_in": "r²SCAN", "starting_structure": "a calculated one from the Alexandria database"}, "values": {"bulk_modulus_GPa": 184, "shear_modulus_GPa": 73.0, "young_modulus_GPa": 193, "poisson_ratio": 0.33, "elastically_stable": true, "elastic_constants_GPa": {"C11": 312, "C12": 148, "C13": 131, "C33": 236, "C44": 102, "C14": 55.6}, "density_g_per_cm3": 5.83, "hydrostatic_bulk_modulus_GPa": 182, "bulk_modulus_bounds_GPa": [182, 187], "shear_modulus_bounds_GPa": [58.8, 87.1], "universal_anisotropy_index": 2.4, "bulk_over_shear_modulus": 2.53, "young_moduli_along_x_y_z_GPa": [155, 155, 161], "linear_compressibilities_along_x_y_z_per_TPa": [1.42, 1.42, 2.65], "longitudinal_sound_speed_km_per_s": 6.95, "transverse_sound_speed_km_per_s": 3.54, "mean_sound_speed_km_per_s": 3.96, "debye_temperature_K": 518, "minimum_lattice_thermal_conductivity_W_per_m_K": 1.5}, "ground_state": {"method": "r²SCAN", "program": "dft", "energy_above_hull_meV_per_atom": 40, "magnetic_order": "none"}, "notes_on_the_results": {"notes": ["The crystal is so anisotropic that its polycrystal's shear modulus, and what follows from that, is only a rough guide.", "The remaining notes are on the crystal's structure and ground state.", "The crystal lies 40 meV per atom above another structure of this formula, one from the Materials Project in space group P2_1/c."]}, "run_times": {"this_property": ["r²SCAN relaxation in a fixed cell for the elastic constants, 5 runs (6 atoms, 256 k-points): from 7 s (1 step) to 14 s (5 steps) on 4 vCPUs (AMD EPYC), summing to 59 s."]}}